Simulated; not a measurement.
{"material": "amorphous SiO₂/largely crystalline HfO₂ with an oxide layer of 75% Al and 25% Li", "family": "dipole layers between amorphous silica and largely crystalline hafnia", "design": {"dopant": "Al", "codopant": "Li", "share": 25}, "added_cations_1e14_per_cm2": {"Al": 5.44, "Li": 1.81}, "method": "Learned potentials made this structure. NEP89 quenched the two films, and PET-MAD relaxed them, and then, with every mass set to 25 u, melted the middle of the stack at 5000 K, held it at 3200 K for 4.5 ps, cooled it to 1400 K in 9 ps and then to 100 K, and relaxed it. r²SCAN at 500 eV (PAW, Γ point, dipole correction) then relaxed it for up to 12 steps, towards 0.12 eV/Å. Atoms tagged 0 stayed where the potentials put them, and those tagged 2 moved as one body. The undoped stacks' and crystalline oxides' values were calculated beforehand in the DFT code, with the same PAW files. A threshold shift is the vacuum step of a blank, which is the same stack with a layer of HfO₂, less this stack's.", "check_against_measurements": "This method missed its check: for six elements, differences between mean shifts were 0.32 V off, where 0.25 was allowed and predicting no change gives 0.44. That supports a large change's direction, and not its size. The other quantities are unchecked. Measured with Al alone, in other stacks: +40 mV for each 10¹⁴/cm² (Suarez-Segovia et al., IEEE Electron Device Letters), and +0.12 V for 0.56 nm of its oxide (Zheng et al., IEEE Transactions on Electron Devices, 2022). No measured shift was compared for Li.", "limits": "There is no silicon channel, gate metal or fixed charge, and the layer was put at the interface by hand. The potentials have no explicit long-range electrostatics. PET-MAD's energies favour large dipoles more than r²SCAN's do, so it probably exaggerates differences between layers. The slab's free faces can set its gap. The melt's height is fixed by an assumed volume for each oxide, which the added thickness mostly repeats.", "note": "This is one small glass. Its step scatters from glass to glass by 0.6 to 1.2 V, depending on the layer, so only the mean of many is a prediction. A state's shares are as the DFT code divides it among the atoms, and another division would give other shares.", "zero_of_the_shifts": "The blank only adds HfO₂ to HfO₂, which should shift nothing, yet its vacuum step lies 0.26 ± 0.05 V from that of the stack with no layer, for an unknown cause. So the zero of these shifts is unsure by about that much, and those from the blank were mostly more negative than the measured ones.", "threshold_shift_of_all_cells_V": {"mean": -0.305, "standard_error": 0.081, "cells": 128, "mean_from_the_stack_with_no_layer": -0.041}, "r2SCAN": {"vacuum_step_hafnia_less_silica_eV": -0.589, "slab_gap_eV": 4.113, "highest_filled_state_shares": {"O": 0.93, "Si": 0.0, "Hf": 0.05, "Li": 0.0, "Al": 0.02}, "lowest_empty_state_shares": {"O": 0.6, "Si": 0.14, "Hf": 0.09, "Li": 0.03, "Al": 0.15}, "threshold_shift_V": -0.185, "largest_force_left_eV_per_angstrom": 0.111, "dopants": {"Al": {"effective_coordination_number": 4.38, "oxygen_bond_angstrom": 1.819, "share_of_its_oxygens_on_Si": 0.19, "share_of_its_oxygens_on_Hf": 0.76}, "Li": {"effective_coordination_number": 3.11, "oxygen_bond_angstrom": 1.942, "share_of_its_oxygens_on_Si": 0.71, "share_of_its_oxygens_on_Hf": 0.43}}, "Si_O_Si_bridges": 43, "oxygens_on_one_Si": 10, "O_O_bonds": 0}, "structure_from_the_learned_potentials": {"cell_angstrom": [10.5, 10.5, 28.0], "elements": "O O O O O O Si O O O O Si O Si O O O O O O Si Si O O O Si O O Si Si O O Si O O O Si Si O O O Si O Si O Si O O O O O Si Si Si O O Si Si O Si O Si O Si O O O Si O O O Si O O O Hf O O O Hf Hf Hf O O O Hf Hf O O O O O O O O O O O Hf O O Hf O Hf O Hf O O Hf Hf O O Hf O O Hf Hf Hf O O O O O Hf Hf Hf O O O O O O Hf O O O Hf Hf O O Hf Hf O O Li O O O O Al Al Al O Al O Li O Al O O Al O", "tags": "100011010110110101000100011010111101001101001011100110001101101100100010121122221211212212122221111112212112212121122112222121111212211211122212111111111111111111", "positions_angstrom": [[1.69, 9.233, 10.245], [0.661, 9.747, 8.084], [6.392, 0.08, 5.819], [7.056, 6.276, 7.709], [8.54, 2.645, 14.359], [6.629, 4.387, 9.688], [3.548, 4.322, 8.33], [9.139, 3.449, 16.817], [1.014, 5.761, 5.461], [3.869, 8.195, 9.516], [3.398, 9.915, 11.766], [2.032, 4.522, 5.76], [6.454, 7.724, 13.327], [6.648, 9.652, 9.887], [0.21, 8.219, 5.966], [8.672, 2.118, 9.346], [8.786, 9.761, 6.808], [3.566, 5.497, 9.426], [6.623, 9.384, 8.233], [3.448, 2.837, 8.978], [7.683, 5.137, 8.639], [6.416, 7.203, 11.821], [4.848, 4.446, 7.361], [6.923, 8.059, 5.883], [3.56, 4.6, 5.108], [10.334, 5.828, 9.399], [4.818, 3.959, 11.65], [0.083, 6.417, 7.872], [0.886, 10.459, 9.496], [8.781, 2.547, 7.833], [9.952, 10.344, 10.258], [1.866, 3.102, 11.766], [3.686, 9.717, 10.159], [5.211, 10.285, 10.149], [0.452, 0.403, 5.705], [6.182, 1.398, 13.868], [10.4, 6.648, 6.262], [6.131, 1.59, 6.386], [0.437, 4.307, 9.844], [9.932, 2.149, 11.473], [1.228, 3.154, 5.311], [0.718, 2.867, 10.627], [7.602, 1.926, 6.945], [0.953, 1.858, 6.272], [0.198, 7.02, 10.422], [5.069, 4.354, 5.754], [8.752, 5.768, 9.649], [6.954, 8.244, 10.687], [7.223, 3.148, 12.141], [2.431, 1.623, 6.881], [10.278, 2.245, 7.326], [9.574, 2.452, 15.628], [8.968, 1.086, 10.543], [3.51, 1.493, 8.073], [5.62, 2.829, 5.434], [5.017, 1.381, 7.54], [7.008, 2.754, 13.737], [6.39, 4.288, 11.316], [8.871, 6.285, 5.776], [3.741, 6.815, 10.336], [1.142, 1.597, 9.665], [7.275, 6.494, 6.117], [4.972, 6.701, 11.326], [1.238, 7.945, 11.214], [2.263, 4.556, 7.372], [8.531, 4.134, 7.701], [7.576, 0.284, 10.668], [10.399, 9.663, 6.638], [6.222, 5.468, 5.362], [3.064, 0.186, 8.883], [0.932, 8.579, 12.637], [7.186, 9.444, 6.698], [5.635, 10.363, 17.962], [4.065, 10.341, 22.88], [6.024, 7.451, 17.332], [9.264, 7.976, 18.737], [9.301, 2.694, 20.878], [7.561, 7.901, 22.834], [7.567, 10.344, 22.883], [5.812, 3.942, 22.462], [4.486, 4.364, 15.654], [7.564, 1.284, 21.357], [4.083, 0.945, 15.939], [4.075, 1.892, 18.889], [4.063, 2.648, 22.829], [2.141, 2.574, 18.514], [4.067, 6.528, 21.356], [9.314, 0.164, 21.069], [4.096, 6.936, 19.273], [4.062, 5.092, 22.888], [0.714, 4.121, 18.438], [2.307, 2.688, 20.877], [0.567, 5.088, 22.892], [9.309, 7.942, 20.877], [5.816, 0.165, 21.065], [5.602, 4.321, 17.35], [0.688, 9.163, 18.443], [7.102, 6.248, 15.547], [5.809, 7.807, 15.253], [7.605, 6.746, 19.258], [6.139, 3.962, 14.44], [5.817, 9.193, 22.455], [5.81, 2.692, 20.874], [2.49, 9.549, 13.522], [7.562, 5.093, 22.892], [9.359, 3.021, 18.781], [3.884, 8.494, 14.51], [0.557, 2.646, 22.833], [9.311, 3.943, 22.467], [5.546, 8.541, 18.934], [5.816, 5.412, 21.072], [6.613, 1.771, 16.677], [7.564, 6.532, 21.362], [0.429, 1.672, 19.192], [2.061, 0.852, 14.085], [2.318, 9.19, 22.455], [0.568, 6.526, 21.36], [6.083, 2.638, 18.458], [1.866, 6.686, 17.07], [2.323, 7.937, 20.87], [7.557, 2.65, 22.835], [4.071, 7.899, 22.828], [9.316, 5.416, 21.08], [2.444, 8.004, 18.79], [4.064, 1.279, 21.355], [7.64, 10.471, 17.372], [2.944, 3.352, 16.707], [7.626, 9.252, 18.989], [1.993, 0.927, 17.185], [0.573, 7.896, 22.827], [7.811, 1.5, 18.984], [2.316, 5.41, 21.07], [9.315, 9.195, 22.46], [3.72, 9.615, 19.257], [9.141, 9.064, 16.975], [0.565, 10.337, 22.886], [7.283, 5.736, 17.504], [0.472, 9.99, 16.676], [4.101, 6.278, 15.512], [2.312, 0.162, 21.066], [0.563, 1.278, 21.359], [2.313, 3.942, 22.462], [3.38, 3.278, 14.192], [5.817, 7.941, 20.87], [0.717, 2.057, 13.308], [9.431, 0.94, 16.333], [1.422, 8.834, 15.359], [2.5, 6.936, 11.362], [9.359, 6.257, 17.477], [3.842, 0.079, 17.616], [2.828, 7.668, 15.85], [0.551, 5.775, 17.824], [7.078, 5.677, 11.943], [2.498, 1.995, 15.439], [0.615, 2.587, 15.168], [7.29, 5.529, 13.916], [0.598, 6.781, 19.299], [3.433, 3.381, 12.47], [7.579, 4.051, 18.847], [6.549, 9.705, 15.648], [5.737, 0.792, 15.419], [3.44, 8.794, 17.088]]}, "structure_after_r2SCAN": {"cell_angstrom": [10.5, 10.5, 28.0], "elements": "O O O O O O Si O O O O Si O Si O O O O O O Si Si O O O Si O O Si Si O O Si O O O Si Si O O O Si O Si O Si O O O O O Si Si Si O O Si Si O Si O Si O Si O O O Si O O O Si O O O Hf O O O Hf Hf Hf O O O Hf Hf O O O O O O O O O O O Hf O O Hf O Hf O Hf O O Hf Hf O O Hf O O Hf Hf Hf O O O O O Hf Hf Hf O O O O O O Hf O O O Hf Hf O O Hf Hf O O Li O O O O Al Al Al O Al O Li O Al O O Al O", "tags": "100011010110110101000100011010111101001101001011100110001101101100100010121122221211212212122221111112212112212121122112222121111212211211122212111111111111111111", "positions_angstrom": [[1.694, 9.192, 10.205], [0.661, 9.747, 8.084], [6.392, 0.08, 5.819], [7.056, 6.276, 7.709], [8.617, 2.644, 14.173], [6.6, 4.372, 9.6], [3.548, 4.322, 8.33], [9.029, 3.919, 16.488], [1.014, 5.761, 5.461], [3.886, 8.219, 9.546], [3.303, 10.131, 11.709], [2.032, 4.522, 5.76], [6.57, 7.815, 13.173], [6.658, 9.638, 9.876], [0.21, 8.219, 5.966], [8.668, 2.086, 9.333], [8.786, 9.761, 6.808], [3.567, 5.513, 9.409], [6.623, 9.384, 8.233], [3.448, 2.837, 8.978], [7.683, 5.137, 8.639], [6.452, 7.19, 11.729], [4.848, 4.446, 7.361], [6.923, 8.059, 5.883], [3.56, 4.6, 5.108], [10.327, 5.818, 9.392], [4.844, 3.925, 11.532], [0.083, 6.417, 7.872], [0.892, 10.442, 9.498], [8.781, 2.547, 7.833], [9.969, 10.331, 10.274], [1.869, 3.087, 11.691], [3.688, 9.752, 10.158], [5.228, 10.274, 10.176], [0.452, 0.403, 5.705], [6.271, 1.373, 13.619], [10.4, 6.648, 6.262], [6.131, 1.59, 6.386], [0.421, 4.291, 9.803], [9.941, 2.139, 11.445], [1.228, 3.154, 5.311], [0.708, 2.851, 10.577], [7.602, 1.926, 6.945], [0.953, 1.858, 6.272], [0.189, 6.995, 10.433], [5.069, 4.354, 5.754], [8.748, 5.758, 9.652], [6.974, 8.184, 10.554], [7.305, 3.128, 11.953], [2.431, 1.623, 6.881], [10.278, 2.245, 7.326], [9.608, 2.794, 15.478], [8.972, 1.07, 10.537], [3.51, 1.493, 8.073], [5.62, 2.829, 5.434], [5.017, 1.381, 7.54], [7.086, 2.733, 13.542], [6.402, 4.269, 11.219], [8.871, 6.285, 5.776], [3.748, 6.824, 10.335], [1.137, 1.583, 9.622], [7.275, 6.494, 6.117], [4.976, 6.695, 11.325], [1.237, 7.933, 11.196], [2.263, 4.556, 7.372], [8.531, 4.134, 7.701], [7.594, 0.248, 10.665], [10.399, 9.663, 6.638], [6.222, 5.468, 5.362], [3.064, 0.186, 8.883], [0.943, 8.597, 12.606], [7.186, 9.444, 6.698], [5.677, 10.466, 17.694], [4.174, 10.49, 22.556], [6.224, 7.475, 17.084], [9.367, 8.126, 18.399], [9.411, 2.843, 20.555], [7.671, 8.05, 22.511], [7.677, 10.492, 22.559], [5.922, 4.091, 22.139], [4.615, 4.396, 15.448], [7.673, 1.432, 21.034], [4.099, 0.895, 15.593], [4.182, 2.044, 18.704], [4.172, 2.797, 22.506], [2.251, 2.7, 18.312], [4.177, 6.677, 21.033], [9.424, 0.313, 20.745], [4.193, 7.022, 18.963], [4.171, 5.24, 22.564], [0.747, 4.183, 18.073], [2.417, 2.837, 20.553], [0.677, 5.237, 22.568], [9.419, 8.091, 20.553], [5.926, 0.314, 20.741], [5.709, 4.414, 17.121], [0.808, 9.278, 18.098], [7.16, 6.247, 15.277], [5.878, 7.827, 15.073], [7.816, 6.804, 18.942], [6.227, 3.947, 14.216], [5.926, 9.342, 22.131], [5.92, 2.84, 20.55], [2.455, 9.641, 13.47], [7.672, 5.242, 22.568], [9.427, 2.985, 18.398], [3.9, 8.494, 14.207], [0.667, 2.795, 22.509], [9.421, 4.092, 22.143], [5.602, 8.612, 18.59], [5.925, 5.561, 20.749], [6.612, 1.867, 16.406], [7.674, 6.68, 21.038], [0.554, 1.76, 18.924], [1.752, 0.85, 14.185], [2.428, 9.339, 22.131], [0.678, 6.674, 21.036], [6.134, 2.762, 18.247], [2.008, 6.702, 16.791], [2.433, 8.086, 20.546], [7.666, 2.798, 22.511], [4.181, 8.048, 22.504], [9.425, 5.565, 20.756], [2.533, 8.068, 18.475], [4.174, 1.428, 21.031], [7.681, 10.614, 17.126], [3.103, 3.409, 16.503], [7.691, 9.328, 18.658], [2.141, 1.029, 16.992], [0.682, 8.045, 22.503], [7.834, 1.571, 18.746], [2.425, 5.559, 20.746], [9.425, 9.343, 22.136], [3.724, 9.707, 18.903], [9.249, 9.355, 16.641], [0.675, 10.486, 22.562], [7.523, 5.732, 17.209], [0.574, 10.204, 16.403], [4.225, 6.296, 15.251], [2.422, 0.311, 20.742], [0.673, 1.427, 21.036], [2.423, 4.09, 22.139], [3.456, 3.196, 14.022], [5.926, 8.089, 20.546], [0.628, 2.164, 13.258], [9.549, 1.446, 16.511], [1.538, 8.881, 15.274], [2.5, 6.93, 11.348], [9.518, 6.5, 17.09], [3.899, 0.089, 17.286], [2.953, 7.663, 15.588], [0.632, 5.863, 17.501], [7.088, 5.656, 11.839], [2.559, 2.077, 15.286], [0.646, 2.918, 15.035], [7.457, 5.466, 13.732], [0.697, 6.883, 18.971], [3.46, 3.34, 12.318], [7.708, 4.097, 18.616], [6.627, 9.761, 15.425], [5.78, 0.807, 15.167], [3.74, 8.737, 16.784]]}, "run_times": ["melt and quench of 2 cells with the learned potential PET-MAD, 64 runs (162 atoms): 2,732 to 5,122 s each on 4 vCPUs (AMD EPYC, Intel Xeon).", "r²SCAN relaxation, 128 runs (162 atoms): 128 to 1,038 s each on 16 vCPUs (AMD EPYC, Intel Xeon).", "HSE06 single point, 4 runs (162 atoms): 562 to 957 s each on 16 vCPUs (AMD EPYC, Intel Xeon)."]}